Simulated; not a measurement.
{"formula": "Rb2LiNd(BO3)2", "space_group": "Pbcm", "property": "orbital make-up of the electronic states", "method": {"name": "r²SCAN, with Löwdin's projections of the states", "program": "our DFT code", "known_error": "In our tests on 61 crystals, our DFT code and VASP agreed within 0.05 eV on a centre and 1 point on a share nine times in ten, but another choice of orbitals often changes a share by 10 to 60% of itself, and typically moves a centre by 0.1 eV, or by 0.3 for an early metal's d and 0.7 for a metal's p."}, "notes": ["Our DFT code projects the states on free atoms' orbitals, made orthogonal by Löwdin's method, and our own script averages over energy, so counts and shares are approximate.", "A shell's centre is the mean energy of the middle 80% of its filled states, over all its element's atoms, and its marks are the means around their 10% and 90% points. Its count includes its share of the bonds, so a formally empty shell has one too.", "What a shell has below the lowest energy that is counted, as in the 2s bands of N, O and F, is left out, so its count can be short.", "Energies are from the valence-band top, and states are counted down to −12 eV, or −17 for Rb 4p. A shell may have gaps between its marks, so its centre is a mean and needn't be a level. Weight in a distant band can pull a mark far out, and the centre too.", "The shares of the highest filled and the lowest empty state are means over any states that are degenerate with them. Those within 0.3 eV can differ, since a flatter band nearby can outweigh that state.", "The d shell of Nd is wide enough to take in part of the neighbours' states, so its weight in the filled states can be too high.", "These states are calculated without spin–orbit coupling, which would split Rb 4p.", "The remaining notes are on the crystal's structure and ground state.", "Nd is calculated as trivalent, with its 4f electrons held in the core, so their moment and levels are left out. Its PAW file is pslibrary's, regenerated with an added f projector that was set by agreement with VASP.", "The gap in r²SCAN is usually too narrow, but the 4f levels that are left out, above all Pr's and Tb's, can really lie inside a wide gap, and make the real one narrower still."], "caution": "Some of these results are doubtful; see the notes after them.", "structure": {"cell": {"a": 7.103, "b": 9.709, "c": 10.134}, "sites": [["Rb", "8e", 0.2205, 0.0841, 0.0563], ["Li", "4d", 0.0485, 0.3489, 0.25], ["Nd", "4d", 0.3623, 0.7368, 0.25], ["B", "4c", 0.8084, 0.25, 0], ["B", "4d", 0.3397, 0.439, 0.25], ["O", "4c", 0.6118, 0.25, 0], ["O", "4d", 0.1852, 0.5243, 0.25], ["O", "4d", 0.3124, 0.2978, 0.25], ["O", "4d", 0.4811, 0.9942, 0.25], ["O", "8e", 0.1006, 0.6952, 0.6069]], "relaxed_in": "r²SCAN", "starting_structure": "a measured one from the Crystallography Open Database"}, "values": {"filled_shells": {"Rb 4p": {"electrons_per_atom": 5.9, "centre_eV": -9.35, "lower_mark_eV": -9.7, "upper_mark_eV": -9.0}, "Nd 5d": {"electrons_per_atom": 1.2, "centre_eV": -2.39, "lower_mark_eV": -4.6, "upper_mark_eV": -0.6}, "B 2p": {"electrons_per_atom": 1.1, "centre_eV": -3.69, "lower_mark_eV": -4.5, "upper_mark_eV": -3.1}, "O 2p": {"electrons_per_atom": 5.0, "centre_eV": -2.07, "lower_mark_eV": -4.7, "upper_mark_eV": -0.4}}, "shares_within_0.3_eV_of_the_valence_band_top_percent": {"O 2p": 95, "Nd 5d": 2, "the rest": 2}, "shares_within_0.3_eV_of_the_conduction_band_bottom_percent": {"Nd 5d": 3, "O 2p": 2, "B 2p": 1, "the rest": 95}, "shares_of_the_highest_filled_state_percent": {"O 2p": 95, "Nd 5d": 2, "the rest": 3}, "shares_of_the_lowest_empty_state_percent": {"Nd 5d": 2, "the rest": 97}}, "ground_state": {"method": "r²SCAN", "program": "our DFT code", "energy_above_hull_meV_per_atom": 0, "magnetic_order_without_4f_moments": "none"}, "notes_on_the_results": {"notes": ["The highest energy at which Rb 4p holds most of the states is −8.95 eV, and the next band begins 3.45 eV above that.", "The rest of the states lies in shells that aren't named, such as most elements' outer s, or in no orbital, as between the atoms. At the conduction-band bottom it is so large that the named shells are a poor description. Most metals' empty p shells aren't projected on, so their neighbours' counts and shares take in part of that weight."]}, "run_times": {"this_property": ["Our DFT code, r²SCAN single point with density of states (48 atoms, 36 k-points, 288-point k-mesh for the density of states): 2.2 min on 16 vCPUs (AMD EPYC)."]}}